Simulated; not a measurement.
{"formula": "CsPb(BF4)3", "space_group": "Cm", "property": "Bader charges", "method": {"name": "r²SCAN, with Bader's analysis of the density", "program": "our DFT code", "known_error": "In our tests on over 100 crystals, our DFT code's and VASP's mean charges of an element differed by 0.01 e in the median, and by about 0.3 e at most, in perchlorates, where our DFT code's match a calculation with all the electrons."}, "notes": ["A Bader charge is not an oxidation state: in a salt it's usually smaller, and in an alloy it also counts how the atoms share the space.", "Our own script averages the atoms' charges, and gives any maximum of the density on a bond between two like atoms of a non-metal or metalloid to those atoms.", "The values leave out spin–orbit coupling.", "The remaining notes are on the crystal's structure and ground state.", "Without spin–orbit coupling, the gap in r²SCAN of a halide of Tl or Pb is typically about 10% too narrow.", "With spin–orbit coupling a gap in r²SCAN is usually too narrow, so it needn't be nearer the real one than the gap without."], "caution": "The crystal's structure or ground state is in some doubt; see the notes after the results.", "structure": {"cell": {"a": 8.953, "b": 9.473, "c": 6.595, "beta": 99.31}, "sites": [["Cs", "2a", 0.0258, 0, 0.1302], ["Pb", "2a", 0.5681, 0, 0.5573], ["B", "2a", 0.4392, 0, 0.9731], ["B", "4b", 0.3423, 0.2792, 0.5112], ["F", "2a", 0.2858, 0, 0.9057], ["F", "2a", 0.466, 0, 0.19], ["F", "4b", 0.0086, 0.3807, 0.9005], ["F", "4b", 0.3069, 0.3416, 0.6914], ["F", "4b", 0.306, 0.136, 0.5018], ["F", "4b", 0.2578, 0.3503, 0.3435], ["F", "4b", 0.4973, 0.2912, 0.5045]], "relaxed_in": "r²SCAN", "starting_structure": "a calculated one from the Alexandria database"}, "values": {"mean_charges_e": {"Cs": 0.97, "Pb": 1.7, "B": 2.52, "F": -0.85}, "mean_basin_volumes_Å3": {"Cs": 39.8, "Pb": 19.8, "B": 1.0, "F": 15.5}}, "ground_state": {"method": "r²SCAN", "program": "our DFT code", "energy_above_hull_meV_per_atom": 18, "magnetic_order": "none"}, "notes_on_the_results": {"notes": ["The basins leave out 10% of the cell, where the density is under 0.001 electrons per bohr³.", "The remaining notes are on the crystal's structure and ground state.", "The crystal's relaxation moved far from the starting structure.", "Started from a learned potential's guess instead, DFT relaxes the crystal into another form, with space group Cm and 15.86 Å³ per atom, which is 7 meV per atom lower, and which the energy above the hull doesn't count."]}, "run_times": {"this_property": ["Our DFT code, r²SCAN single point with Bader charges (17 atoms, 150 k-points): 21 s on 16 vCPUs (Intel Xeon)."]}}